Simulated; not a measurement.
{"formula": "ScRh5Zn4", "space_group": "P4/mmm", "property": "plasma frequency and Fermi velocity", "method": {"name": "r²SCAN", "program": "The DFT code and BoltzTraP2 26.3.1", "known_error": "In our tests on 28 metals, its plasma frequencies missed the measured ones by 13% in the median and were mostly too high, most of all in the magnets Fe and FeSn, at 1.7 and 2.6 times the measured."}, "notes": ["BoltzTraP2 interpolated the bands from 952 irreducible k-points. The sums over the Fermi surface are at 300 K, without spin–orbit coupling. The plasma frequency is Drude's, unscreened. All electrons are taken to have one mean free path λ, which isn't calculated. Correlations that make electrons heavier are left out."], "values": {"plasma_frequency_eV": 5.73, "rms_fermi_velocity_1e5_m_per_s": 6.54, "resistivity_times_mean_free_path_1e-16_ohm_m2": 10.1, "lowest_plasma_frequency_eV": 4.96, "highest_plasma_frequency_eV": 6.08, "resistivity_times_mean_free_path_along_best_axis_1e-16_ohm_m2": 8.89, "resistivity_times_mean_free_path_along_worst_axis_1e-16_ohm_m2": 13.8}, "structure": {"cell": {"a": 3.063, "c": 14.82}, "sites": [["Sc", "1a", 0, 0, 0], ["Rh", "1d", 0.5, 0.5, 0.5], ["Rh", "2h", 0.5, 0.5, 0.1088], ["Rh", "2h", 0.5, 0.5, 0.3038], ["Zn", "2g", 0, 0, 0.2085], ["Zn", "2g", 0, 0, 0.4024]], "relaxed_in": "r²SCAN", "starting_structure": "a calculated one from the Alexandria database"}, "ground_state": {"method": "r²SCAN", "program": "dft", "energy_above_hull_meV_per_atom": 33, "magnetic_order": "none"}, "notes_on_the_results": {"notes": ["The plasma frequency is 6.08 eV in the ab plane and 4.96 along c, with a root mean square of 5.73. On their own k-mesh, these sums have 0.41 states per eV and atom at the Fermi level.", "The resistivity times λ is 8.89 × 10⁻¹⁶ Ω m² in the ab plane and 13.8 along c, with a harmonic mean of 10.1."]}, "run_times": {"this_property": ["r²SCAN single point with band energies (10 atoms, 324 k-points, bands at 70 k-points): 18 s on 4 vCPUs (AMD EPYC).", "r²SCAN single point with band energies, 6 runs (10 atoms, 324 k-points): from 9 s (bands at 156 k-points) to 20 s (bands at 952 k-points) on 16 vCPUs (AMD EPYC), summing to 89 s.", "BoltzTraP2, band interpolation and Boltzmann transport, 4 runs (10 atoms, 12 bands): from 8 s (70 irreducible k-points) to 16 s (952 irreducible k-points) on 4 vCPUs (AMD EPYC), summing to 43 s.", "Together these used 28 vCPU-minutes."]}}